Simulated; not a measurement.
{"formula": "MgGeP2", "space_group": "I-42d", "property": "point defect", "of": {"defect": "Mg on Ge's site"}, "method": {"name": "r²SCAN supercell at one k-point, searched from several starting structures in PBEsol, corrected for its size, and set against HSE06's band edges", "program": "VASP 6.6.1, with our DFT code for the band edges and the permittivity, and pydefect 0.10.1 for the correction", "known_error": "This sort of defect wasn't checked systematically, but donors' levels deeper than 0.1 eV were 0.4 eV from measured ones on average, and anion vacancies' 0.6 eV, and localised holes were up to 0.8 eV too deep; formation energies were 0.5 eV off for Schottky and Frenkel pairs, nearly all in halides, and a like calculation of neutral oxygen vacancies was 0.8 eV off."}, "notes": ["Charges from +2 to −2 were calculated, in a supercell of 48 atoms whose images lie 10.5 Å apart. There, at one mean-value k-point, away from Γ, VASP relaxed 17 defect structures with PBEsol, and then, with r²SCAN, the best at each charge that the defect held. A relaxation stops, often at its first step in the second functional, once it is predicted to gain under 4 meV more in the first or 8 meV in the second, and that gain is counted. One that runs out of steps may have up to 50 meV left. The size correction (after Kumagai and Oba) uses a static permittivity of 10.4 to 11.0 by axis.", "Only the nearest neighbours are listed, so longer bonds may be left out.", "The remaining notes are on the crystal's structure and ground state.", "The gap in r²SCAN is typically 20 to 30% too narrow, by our tests."], "caution": "Some of these results are doubtful; see the notes after them.", "structure": {"cell": {"a": 5.765, "c": 10.616}, "sites": [["Mg", "4a", 0, 0, 0], ["Ge", "4b", 0, 0, 0.5], ["P", "8d", 0.2804, 0.25, 0.125]], "relaxed_in": "r²SCAN", "starting_structure": "a calculated one from the Materials Project"}, "values": {"host_band_gap_eV": 2.11, "stable_charges": [0, -1, -2], "further_charges_may_be_stable": true, "transition_levels": [{"charges": "0/-1", "above_valence_band_eV": null, "below_conduction_band_eV": null}, {"charges": "-1/-2", "above_valence_band_eV": 0.73, "below_conduction_band_eV": 1.38}], "formation_energy_with_fermi_level_at_valence_band_top_eV": {"0": null, "-1": 3.12, "-2": 3.86}, "formation_energy_with_fermi_level_in_mid_gap_eV": 1.75, "growth_for_these_energies": {"favours_the_defect": "most", "chemical_potentials_from_elements_at_0_K_eV": {"Mg": -1.25, "Ge": 0.0}, "in_equilibrium_with": ["elemental Ge", "solid Mg₃P₂ from the Materials Project", "solid MgP₄ from the Materials Project"]}, "unpaired_electrons": {"-1": 1, "-2": 0}}, "ground_state": {"method": "r²SCAN", "program": "our DFT code", "energy_above_hull_meV_per_atom": 4, "magnetic_order": "none"}, "notes_on_the_results": {"notes": ["Aligned by the mean electrostatic potential, HSE06's valence-band top lies 0.28 eV below r²SCAN's, and its conduction-band bottom 0.09 eV above r²SCAN's, whose gap is 1.74 eV with the supercell's settings. Unless it is said below, a deep level stays put while those edges move, so its depth changes by that edge's shift.", "The level (0/−1) isn't given: a further hole may well be held like the one before it, but this method can't show how deeply. At the level (−1/−2) the hole is localised on a single P (one with 1 Ge and 3 Mg neighbours), though it is at the point of spreading. Its energy is taken from the orbital that it empties, in the distorted cell with that orbital filled, since r²SCAN would spread it out, and moves with the valence-band top from r²SCAN to HSE06. In our tests holes that spread this far over their neighbours came out 0.2 to 0.3 eV too deep in a cell of the usual size. It isn't known whether the defect can turn positive.", "At a charge of −2, it has 4 P at 2.47 Å, where Ge had 4 P at 2.33 Å. At a charge of −1 the defect has the localised hole. 34% of its orbital is on one P, with 31% in all on three more P nearby. The first P's bond to Ge, of 2.26 Å, lengthens by 0.04 Å, and its 3 bonds to Mg, of 2.47 Å, lengthen by between 0.03 and 0.13 Å.", "These energies put the crystal 4 meV per atom above its competing phases of other formulas, which is within the functional's error, so it is taken as level with them, which narrows the chemical potentials' range or fixes them.", "The following capture's numbers are only for information, and aren't settled, since the carrier is loosely trapped, and in GaN such a one's emission came out 0.8 eV too low. At a charge of −1 the defect can capture an electron from the conduction-band bottom, which frees 1.38 eV. The atoms then move, by 2.1 amu^½ Å in mass-weighted distance, and give 0.37 eV to phonons, so the emission peaks at 1.01 eV. Of that relaxation, 0.10 eV is the correction for the cell's size, mostly for the ions' polarisation beyond it. The motion and its forces are only those within the cell. By the forces that set off that motion, the phonons' mean energy is 33 meV, and so the Huang–Rhys factor is 11. That makes the band 0.26 eV wide at half its height in the cold, and 0.35 eV at 300 K. The two states' parabolas cross 0.68 eV up, which is the classical barrier to capture without light. Any error in HSE06's gap passes into these energies.", "These further numbers aren't settled. States at a charge of +1 and 0 aren't counted, since this method can't put a further, loosely held hole on the same footing as the trapped first one. If they are counted, then by r²SCAN's own states, at +2, +1, 0, −1 and −2, without the trapped one, the metastable (0/−1) lies 0.17 eV above the valence-band top, and (+1/−1) lies 0.19 eV above the valence-band top. A carrier in a wide orbital is counted from its band edge there, and moves with it from r²SCAN to HSE06. The energy of so spread a hole depends on the cell. At its one k-point, the perfect crystal's highest filled level lies 0.32 eV below the valence-band top.", "These numbers aren't settled, and are only for information. With the Fermi level at the valence-band top, the formation energy came out at 3.08 eV or less at a charge of 0. A bound isn't a run's energy, but that of the next charge with a weakly bound carrier added.", "With the Fermi level less than 0.18 eV below the conduction-band bottom its energy is below zero, so it would form until it had pushed the Fermi level back."]}, "run_times": {"this_property": ["Our DFT code, r²SCAN single point (8 atoms, 75 k-points): 6 s on 4 vCPUs (AMD EPYC).", "Our DFT code, HSE06 single point with band energies (8 atoms, 75 k-points, bands at 2 k-points): 31 s on 16 vCPUs (AMD EPYC).", "Our DFT code, r²SCAN single point with band energies (8 atoms, 5×5×5 k-mesh, bands at 4 k-points): 6 s on 4 vCPUs (AMD EPYC).", "Our DFT code, r²SCAN DFPT Γ-point phonons, permittivity and Born charges with their ground state (8 atoms, 5×5×5 k-mesh, further k-points of its own for the field's response): 55 s on 4 vCPUs (AMD EPYC 9R45).", "pydefect, finite-size charge corrections, 19 runs: 2 to 3 s each on 4 vCPUs, summing to 41 s.", "Its runs, timed or not, include those on the perfect crystal, and any on an element, but not those behind its hull of competing phases."]}}